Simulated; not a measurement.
{"formula": "Cu3GaAl2Se6", "space_group": "C2", "property": "point defect", "of": {"defect": "Mg on Ga's site"}, "method": {"name": "r²SCAN supercell at one k-point, searched from several starting structures in PBEsol, corrected for its size, and set against HSE06's band edges", "program": "VASP 6.6.1, with our DFT code for the band edges and the permittivity, and pydefect 0.10.1 for the correction", "known_error": "Twenty-four acceptors' levels were 0.26 eV from measured ones on average, and mostly too deep; formation energies were 0.5 eV off for Schottky and Frenkel pairs, nearly all in halides, and a like calculation of neutral oxygen vacancies was 0.8 eV off."}, "notes": ["Charges from +1 to −1 were calculated, in a supercell of 72 atoms whose images lie 11.1 Å apart. There, at one mean-value k-point, away from Γ, VASP relaxed six defect structures with PBEsol, and then, with r²SCAN, the best at each charge that the defect held. A relaxation stops, often at its first step in the second functional, once it is predicted to gain under 4 meV more in the first or 8 meV in the second, and that gain is counted. One that runs out of steps may have up to 50 meV left. The size correction (after Kumagai and Oba) uses a static permittivity of 9.6 to 10.1 by axis.", "Only the nearest neighbours are listed, so longer bonds may be left out.", "The remaining notes are on the crystal's structure and ground state.", "r²SCAN puts Cu's and Ag's filled d levels too high, so such a compound's gap is typically 0.6 to 1.1 eV too narrow, and can close."], "structure": {"cell": {"a": 7.919, "b": 11.061, "c": 12.521, "beta": 108.43}, "sites": [["Cu", "2a", 0, 0, 0], ["Cu", "2b", 0, 0.2517, 0.5], ["Cu", "4c", 0.1665, 0.5008, 0.3336], ["Cu", "4c", 0.1666, 0.75, 0.8328], ["Ga", "4c", 0.1668, 0.2505, 0.8337], ["Al", "2a", 0, 0.5005, 0], ["Al", "2b", 0, 0.7507, 0.5], ["Al", "4c", 0.1669, 1.0006, 0.3334], ["Se", "4c", 0.0822, 0.6245, 0.1665], ["Se", "4c", 0.0814, 0.8758, 0.6656], ["Se", "4c", 0.0834, 0.3765, 0.6662], ["Se", "4c", 0.0845, 0.1244, 0.1669], ["Se", "4c", 0.25, 0.3762, 0.0013], ["Se", "4c", 0.2495, 0.626, 0.5011]], "relaxed_in": "r²SCAN", "starting_structure": "a guess, made by putting other elements into another crystal's structure, and relaxing or resizing it with learned potentials"}, "values": {"host_band_gap_eV": 1.91, "stable_charges": [0, -1], "transition_levels": [{"charges": "0/-1", "above_valence_band_eV": 0.08, "below_conduction_band_eV": 1.83, "kind": "shallow acceptor"}], "formation_energy_with_fermi_level_at_valence_band_top_eV": {"0": 0.88, "-1": 0.96}, "formation_energy_with_fermi_level_in_mid_gap_eV": 0.01, "growth_for_these_energies": {"favours_the_defect": "most", "chemical_potentials_from_elements_at_0_K_eV": {"Mg": -2.47, "Ga": -1.34}, "in_equilibrium_with": ["solid CuAlSe₂ from the Materials Project", "solid MgSe from the Materials Project", "solid Cu₂GaSe₃ from OQMD"]}}, "ground_state": {"method": "r²SCAN", "program": "our DFT code", "energy_above_hull_meV_per_atom": 1, "magnetic_order": "none"}, "notes_on_the_results": {"notes": ["Aligned by the mean electrostatic potential, HSE06's valence-band top lies 0.66 eV below r²SCAN's, and its conduction-band bottom 0.14 eV above r²SCAN's, whose gap is 1.12 eV with the supercell's settings. Unless it is said below, a deep level stays put while those edges move, so its depth changes by that edge's shift.", "The level (0/−1) is shallow: no deeper state of its hole was found by a search that began in PBEsol, and a hydrogen-like model with a calculated band mass of 0.59 free-electron masses binds it by roughly 0.084 eV.", "At a charge of −1, it has 4 Se at 2.52 Å, where Ga had 4 Se at 2.43 Å.", "With the Fermi level less than 0.95 eV below the conduction-band bottom its energy is below zero, so it would form until it had pushed the Fermi level back."]}, "run_times": {"this_property": ["Our DFT code, r²SCAN single point (24 atoms, 24 k-points): 23 s on 4 vCPUs (AMD EPYC).", "Our DFT code, HSE06 single point with band energies (24 atoms, 45 k-points, bands at 1 k-point): 8.0 min on 32 vCPUs (AMD EPYC).", "Our DFT code, r²SCAN single point with band energies (24 atoms, 45 k-points, bands at 4 k-points): 18 s on 16 vCPUs (AMD EPYC).", "Our DFT code, r²SCAN DFPT Γ-point phonons, permittivity and Born charges with their ground state (24 atoms, 45 k-points, 192-point k-mesh for the density and further k-points of its own for the field's response): 12 min on 16 vCPUs (AMD EPYC).", "pydefect, finite-size charge corrections, 5 runs: 4 s each on 4 vCPUs (AMD EPYC), summing to 20 s.", "Its runs, timed or not, include those on the perfect crystal, and any on an element, but not those behind its hull of competing phases."]}}